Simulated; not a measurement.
{"formula": "TaMn2Ga5", "space_group": "I4/mmm", "property": "magnetic moments under pressure", "method": {"name": "r²SCAN, from cells of slightly less and more volume with the shape and atoms relaxed, at 0 K", "program": "dft", "known_error": "In our tests of r²SCAN on three strongly magnetic metals, the net moment's fall with pressure was within 12% of the measured one in two of them, but three times too small in YFe₂, and in 29 crystals whose d ln m/d ln V was 1 or more, another meta-GGA found no magnetic order in half, and typically differed by a factor of two in the rest."}, "notes": ["The values leave out spin–orbit coupling.", "The remaining notes are on the crystal's structure and ground state.", "r²SCAN can give a metal moments that are too large, or that the real one lacks, and can choose the wrong order."], "values": {"log_moment_slope_with_log_volume": 1.2, "hydrostatic_bulk_modulus_GPa": 109}, "structure": {"cell": {"a": 3.851, "c": 15.859}, "sites": [["Ta", "2a", 0, 0, 0], ["Mn", "4e", 0, 0, 0.2461], ["Ga", "2b", 0, 0, 0.5], ["Ga", "8g", 0, 0.5, 0.1353]], "relaxed_in": "r²SCAN", "starting_structure": "a calculated one from the Alexandria database"}, "ground_state": {"method": "r²SCAN", "program": "dft", "energy_above_hull_meV_per_atom": 62, "magnetic_order": "ferromagnetic"}, "notes_on_the_results": {"notes": ["With 2% less and more volume (steps of 0.02 in ln V), and the shape and atoms relaxed, in the same magnetic order, the pressure changes by +2.32 and −2.05 GPa, which is a bulk modulus of 109 GPa. Each 1% of volume changes a by 0.22% and c by 0.57%.", "The integral of the spin density's size, which is 0.90 μB per atom, changes by −2.37% when squeezed and by +2.44% when stretched, so d ln m/d ln V is 1.20. The net moment changes by −0.197 and +0.213 μB per formula unit."]}, "run_times": {"this_property": ["r²SCAN relaxation in a fixed cell, 7 runs (8 atoms, 800 k-points, spin-polarised): from 10 s to 39 s (both of those: 3 steps) on 16 vCPUs, summing to 2.5 min."]}}